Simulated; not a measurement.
{"formula": "Sr2RhPdH6", "space_group": "I4/mmm", "property": "Bader charges", "method": {"name": "r²SCAN, with Bader's analysis of the density", "program": "our DFT code", "known_error": "In our tests on over 100 crystals, our DFT code's and VASP's mean charges of an element differed by 0.01 e in the median, and by about 0.3 e at most, in perchlorates, where our DFT code's match a calculation with all the electrons."}, "notes": ["A Bader charge is not an oxidation state: in a salt it's usually smaller, and in an alloy it also counts how the atoms share the space.", "Our own script averages the atoms' charges, and gives any maximum of the density on a bond between two like atoms of a non-metal or metalloid to those atoms.", "Electrons between the atoms, as in an electride, count as an atom's unless the density has a maximum there."], "values": {"mean_charges_e": {"Sr": 1.47, "Rh": -0.24, "Pd": -0.38, "H": -0.39}, "mean_basin_volumes_Å3": {"Sr": 17.2, "Rh": 18.3, "Pd": 20.6, "H": 6.2}}, "structure": {"cell": {"a": 5.342, "c": 7.763}, "sites": [["Sr", "4d", 0, 0.5, 0.25], ["Rh", "2a", 0, 0, 0], ["Pd", "2b", 0, 0, 0.5], ["H", "4e", 0, 0, 0.2261], ["H", "8h", 0.2364, 0.2364, 0]], "relaxed_in": "r²SCAN", "starting_structure": "a calculated one from the Alexandria database"}, "ground_state": {"method": "r²SCAN", "program": "our DFT code", "energy_above_hull_meV_per_atom": 0, "magnetic_order": "none"}, "run_times": {"this_property": ["Our DFT code, r²SCAN single point with Bader charges (10 atoms, 9×9×9 k-mesh): 6 s on 4 vCPUs (AMD EPYC)."]}}